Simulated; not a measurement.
{"formula": "LaRhPO", "space_group": "P4/nmm", "property": "plasma frequency and Fermi velocity", "method": {"name": "r²SCAN", "program": "The DFT code and BoltzTraP2 26.3.1", "known_error": "In our tests on 28 metals, its plasma frequencies missed the measured ones by 13% in the median and were mostly too high, most of all in the magnets Fe and FeSn, at 1.7 and 2.6 times the measured."}, "notes": ["BoltzTraP2 interpolated the bands from 360 irreducible k-points. The sums over the Fermi surface are at 300 K, without spin–orbit coupling. The plasma frequency is Drude's, unscreened. All electrons are taken to have one mean free path λ, which isn't calculated. Correlations that make electrons heavier are left out.", "These are the figures of the magnetic order that is given, and can change much with that order."], "caution": "The crystal's structure or ground state is in some doubt; see the notes after the results.", "values": {"plasma_frequency_eV": 3.42, "rms_fermi_velocity_1e5_m_per_s": 5.02, "resistivity_times_mean_free_path_1e-16_ohm_m2": 21.9, "lowest_plasma_frequency_eV": 0.28, "highest_plasma_frequency_eV": 4.18, "resistivity_times_mean_free_path_along_best_axis_1e-16_ohm_m2": 14.7, "resistivity_times_mean_free_path_along_worst_axis_1e-16_ohm_m2": null, "spin_polarisation_of_current_percent": 24}, "structure": {"origin_choice": 2, "cell": {"a": 4.046, "c": 8.541}, "sites": [["La", "2c", 0.25, 0.25, 0.3556], ["Rh", "2a", 0.75, 0.25, 0], ["P", "2c", 0.25, 0.25, 0.8599], ["O", "2b", 0.75, 0.25, 0.5]], "relaxed_in": "r²SCAN", "starting_structure": "a calculated one from the Alexandria database"}, "ground_state": {"method": "r²SCAN", "program": "dft", "energy_above_hull_meV_per_atom": 0, "magnetic_order": "ferromagnetic", "kind_of_order_is_decided_in_this_method": false}, "notes_on_the_results": {"notes": ["The plasma frequency is 4.18 eV in the ab plane and 0.28 along c, with a root mean square of 3.42.", "The resistivity times λ is 14.7 × 10⁻¹⁶ Ω m² in the ab plane and 2900 along c, with a harmonic mean of 21.9. A product of over 999 isn't given as a value, since it is only rough, and the k-mesh's noise can make it far too low.", "The mean plasma frequency is 2.69 eV for the majority spin and 2.11 eV for the minority spin, which add in squares. In these sums the two spins have 0.20 and 0.11 states per eV and atom, with root-mean-square velocities of 4.89 and 5.28 × 10⁵ m/s. With one relaxation time, the current's spin polarisation is 24%, in favour of the majority spin.", "The remaining notes are on the crystal's structure and ground state.", "The magnetic order is undecided, since the lowest states are too close to rank with confidence. DFT often gives a metal weak moments that the real one lacks, so this one's may not be real."]}, "run_times": {"this_property": ["r²SCAN single point with band energies, 5 runs (8 atoms, 576 k-points, spin-polarised): from 11 s (bands at 65 k-points) to 27 s (bands at 360 k-points) on 16 vCPUs (AMD EPYC), summing to 91 s.", "BoltzTraP2, band interpolation and Boltzmann transport, 3 runs (8 atoms, 8 bands): from 5 s (65 irreducible k-points) to 5 s (360 irreducible k-points) on 4 vCPUs (Intel Xeon), summing to 15 s.", "Together these used 25 vCPU-minutes."]}}